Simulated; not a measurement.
{"series": "XPS lines: Al in place of the oxide's cation, in a stack of orthorhombic Hf₀.₅Zr₀.₅O₂ between TiN(111) electrodes with 5.6 more O per nm², by its depth", "what_changes": "its depth. The atom with the hole differs too, as each member says", "about": "These values are gathered from the members' own records, and the series may have further members that aren't given here. A pair of members is compared in the methods that have both. The methods disagree on it if two put it in opposite orders, each by more than any stated margin, and it's otherwise too close to tell if one is within that margin. Signs are counted likewise. A percentage is null where the mean size is within the margin. Agreement between methods doesn't show that they're right.", "quantities": [{"quantity": "the change that the defect makes in an atom's O 1s binding energy, in eV", "methods_and_checks": ["XPS binding energies by ΔSCF in VASP 6.6.1, with plane waves to 420 eV and PAW potentials, in the meta-GGA r²SCAN, the meta-GGA LAK and the GGA PBEsol, each self-consistent. A binding energy is the total energy with one core electron taken from one atom, less the ground state's, with the atoms held. The valence electrons relax about the hole. The hole is spherical and has no spin, and the other core electrons are frozen, so there are no multiplets, spin–orbit splittings, satellites or widths. The structures were relaxed beforehand in our DFT code's r²SCAN. The runs have the one k-point (¼, ¼, 0), 0.2 eV of Gaussian smearing and no spin. The electron goes to the Fermi level, so the cell stays neutral. The hole's periodic images are removed by this study's own model of a Gaussian charge between grounded plates, with the oxide's calculated optical permittivity. The metal's electrons screen the hole, partly on its own atom, whose gain is counted in the bands within about 1 eV of the Fermi level. Holes are made only in the metal and within about 5.5 Å of it, since in so small a cell a further one and its images can pull the oxide's conduction band down to the Fermi level. The defect has the lowest form that a search found near its site, from starts that were built by rule or proposed by learned potentials. It's named as it was built, and its bonds show what it became. Only a few of the added and near atoms have a hole. Most near ones were picked for a bond to an added atom or for the largest change of their potential in our DFT code, so they aren't typical. The Fermi level sets its charge. Its own images are removed by that model too, with the static permittivity and a charge that is fitted to the far atoms' levels. Each binding energy is calculated as a difference from the same line in a gas, and put on an absolute scale by the measured O 1s at 539.9 eV in H₂O (as given in Huang, J. Chem. Theory Comput., 20, 7990, 2024). A shift uses no measured value. Against measurements, this study's HSE06 values (r²SCAN's at metals) were off on average by 0.32 eV (28.4%) in 55 shifts of atoms at interfaces or defects (with the right sign in 50 of the 51 of 0.3 eV or more), 0.33 eV (12.1%) in 16 shifts between layers (with the right sign in 16 of the 16 of 0.3 eV or more) and 0.42 eV (42% of a typical shift of 1 eV) in 38 lines counted from another element's or from a metal's Fermi level. Our marks are 25% with nine right signs in ten for each of the first two groups, and 0.5 eV for the third. By those, the first misses. Without GeO₂'s values, whose miss led us to change Ge's PAW file, the first group was 0.29 eV (26.6%) off, and the first misses. 49 more measured values have no calculated one. A measured peak's assignment to a bonding is itself often inferred, and some were measured on another shell, as Ga's and Ge's 3d. Of the shifts in the first two groups, O's 12 were 0.50 eV (32.1%) off. As a test of the frozen core, HSE06's shifts between gas molecules were set against all-electron ΔSCF in PySCF: O 1s was, on average over 15 shifts, 0.02 eV (1%) off. Each value is one atom's, in one small model, and atoms of one bonding differ by a few tenths of an eV in a glass. The core is frozen but for the hole."], "members": [{"member": "Al in place of Hf (built at Hf163), 3.1 Å into the orthorhombic Hf₀.₅Zr₀.₅O₂ from the electrode's outer plane at interface 1: O150, 3.1 Å from the defect's centre, with bonds to three Ti and one Hf", "r²SCAN": -0.51, "LAK": -0.51, "PBEsol": -0.46}, {"member": "Al in place of Zr (built at Zr342), 3.1 Å into the orthorhombic Hf₀.₅Zr₀.₅O₂ from the electrode's outer plane at interface 2: O319, 2.9 Å from the defect's centre, with bonds to two Hf and one Zr", "r²SCAN": -0.5, "LAK": -0.47, "PBEsol": -0.47}, {"member": "Al in place of Zr (built at Zr342), 3.1 Å into the orthorhombic Hf₀.₅Zr₀.₅O₂ from the electrode's outer plane at interface 2: O330, bonded to the added Al, with bonds to one Al, one Hf and one Zr", "r²SCAN": 0.0, "LAK": 0.04, "PBEsol": -0.02}], "agreement": {"margin": 0.1, "all methods": {"on_each_member's_sign": {"agree": 2, "disagree": 0, "too_close_to_tell": 1}, "on_each_pair's_order": {"agree": 2, "disagree": 0, "too_close_to_tell": 1}}, "LAK against r²SCAN": {"on_each_member's_sign": {"agree": 2, "disagree": 0, "too_close_to_tell": 1}, "on_each_pair's_order": {"agree": 2, "disagree": 0, "too_close_to_tell": 1}, "mean_difference": 0.0233, "mean_absolute_difference_as_percent_of_the_mean_size": 6.9, "mean_absolute_difference_in_changes_between_members_as_percent_of_their_mean_size": 7.8}, "PBEsol against r²SCAN": {"on_each_member's_sign": {"agree": 2, "disagree": 0, "too_close_to_tell": 1}, "on_each_pair's_order": {"agree": 2, "disagree": 0, "too_close_to_tell": 1}, "mean_difference": 0.02, "mean_absolute_difference_as_percent_of_the_mean_size": 9.9, "mean_absolute_difference_in_changes_between_members_as_percent_of_their_mean_size": 13.7}}}]}